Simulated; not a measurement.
{"formula": "W", "space_group": "Im-3m", "property": "dilute substitutional solute", "of": {"solute": "Ru"}, "method": {"name": "r²SCAN supercell, relaxed in a fixed cell and corrected for its strain", "program": "dft", "known_error": "In pure non-magnetic metals, plain r²SCAN missed 22 measured heats of solution by 0.13 eV on average and up to 0.5, 32 changes of volume by 0.6 Å³ and up to 3.8, with transition metals' the worst, and 18 bindings with a vacancy by 0.07 eV and up to 0.2, and all three heats at saturation were 0.3 to 0.7 eV too high."}, "notes": ["One atom of Ru took the place of one of W in a supercell of 54 atoms that repeats every 9.5 Å, and the atoms were relaxed in the fixed cell.", "No site between the atoms was calculated. Each relaxation kept its starting symmetry, so a lower form with less would have been missed. Zero-point motion and the entropy of vibrations are left out.", "The values leave out spin–orbit coupling."], "structure": {"cell": {"a": 3.169}, "sites": [["W", "2a", 0, 0, 0]], "relaxed_in": "r²SCAN", "starting_structure": "a measured one from the Crystallography Open Database"}, "values": {"replaces": "W", "heat_of_solution_from_its_element_eV": 0.96, "heat_of_solution_at_saturation_eV": 1.02, "change_of_volume_Å3_per_solute_atom": -1.9, "strongest_binding_with_a_neighbouring_vacancy_eV": 0.57}, "ground_state": {"method": "r²SCAN", "program": "dft", "energy_above_hull_meV_per_atom": 0, "magnetic_order": "none"}, "notes_on_the_results": {"notes": ["Its heat of solution is 0.96 eV, counted from hcp Ru (space group P6_3/mmc). At saturation the heat is 1.02 eV, with a chemical potential, counted from the element at 0 K, of −0.07 eV for Ru, in equilibrium with solid WRu₃ from the Materials Project. The higher that is, the less dissolves.", "Relaxing moves the nearest atoms: 14 W by under 0.01 Å on average. By the cell's stress and the host's bulk modulus, each atom of Ru would shrink the crystal by 1.9 Å³, or 12% of a mean atom's volume. The Ru has next to no moment.", "Its binding energy with a vacancy of W at 2.74 Å is 0.57 eV, so they attract. There the Ru moves 0.01 Å away from the empty site. With other neighbours it is 0.26 eV for W at 3.17 Å. Each is counted from the solute and the vacancy in cells of their own, with every cell corrected for its strain."]}, "run_times": {"this_property": ["Choice of a supercell: 3 s on 16 vCPUs (Intel Xeon).", "r²SCAN single point, 3 runs (1 atom, 24×24×24 k-mesh): 5 s each on 4 vCPUs (AMD EPYC), summing to 15 s.", "r²SCAN single point, 10 runs: from 25 s (53 atoms, 3×3×3 k-mesh, spin-polarised) to 2.5 min (53 atoms, 256 k-points) on 16 vCPUs (AMD EPYC), summing to 12 min.", "r²SCAN relaxation in a fixed cell, 8 runs (3×3×3 k-mesh): from 15 s (54 atoms, 4 steps) to 57 s (53 atoms, 6 steps) on 16 vCPUs (AMD EPYC), summing to 4.0 min.", "Together these used 4.2 vCPU-hours.", "Its runs, timed or not, include those on the perfect crystal, but not any shared ones behind its elements' energies and its competing phases."]}}